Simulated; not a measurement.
{"formula": "K3LiCu2F9", "space_group": "P-3m1", "property": "effective masses", "method": {"name": "r²SCAN without spin–orbit coupling or phonons, as the bare bands' conductivity masses, averaged over each edge's carriers at 300 K", "program": "The DFT code and BoltzTraP2 26.3.1"}, "notes": ["A carrier's mass is the harmonic mean over directions.", "The distance to the next band is the least at one k-point, among the states within 0.1 eV of the edge.", "The masses are averaged over magnetic domains.", "The moments are held in their order, which a real crystal may have lost at 300 K. Another order, even of nearly the same energy, can halve or double a heavy mass.", "The remaining notes are on the crystal's structure and ground state.", "r²SCAN can choose the wrong magnetic order, or give one to a crystal that really has none."], "caution": "Some of these results are doubtful; see the notes after them.", "values": {"electron_mass_mₑ": 15, "electron_masses_by_direction_mₑ": {"in the ab plane": 13, "along c": 26}, "electron_density_of_states_mass_mₑ": 11, "effective_density_of_conduction_states_at_300_K_per_cm3": 8.6e+20, "distance_to_the_next_conduction_band_of_its_spin_eV": 0.0, "hole_mass_mₑ": 13, "hole_masses_by_direction_mₑ": {"in the ab plane": 9.9, "along c": 30}, "hole_density_of_states_mass_mₑ": 8.4, "effective_density_of_valence_states_at_300_K_per_cm3": 6.2e+20, "distance_to_the_next_valence_band_of_its_spin_eV": 0.91}, "structure": {"cell": {"a": 5.599, "c": 6.879}, "sites": [["K", "1a", 0, 0, 0], ["K", "2d", "1/3", "2/3", 0.3467], ["Li", "1b", 0, 0, 0.5], ["Cu", "2d", "1/3", "2/3", 0.8323], ["F", "3e", 0.5, 0, 0], ["F", "6i", 0.17, 0.83, 0.6762]], "relaxed_in": "r²SCAN", "starting_structure": "a calculated one from the Alexandria database"}, "ground_state": {"method": "r²SCAN", "program": "dft", "energy_above_hull_meV_per_atom": 14, "magnetic_order": "antiferromagnetic"}, "notes_on_the_results": {"notes": ["The gap of these bands, 0.61 eV, is well under HSE06's, 1.03, but HSE06 can overstate the gaps of such compounds, so either may be the nearer.", "The magnetic cell is twice as large as the crystal's primitive cell. That folds the bands, so the next band can be the same one, brought from another wavevector.", "The remaining notes are on the crystal's structure and ground state.", "In its magnetic order, a distortion strains the crystal by up to 1.5% and shifts atoms by up to 0.06 Å, which is averaged out in the structure that is given.", "Without a U, the gap in r²SCAN of a compound with moments on an open d shell can be several times too narrow."], "on_the_method": {"known_error": "We have no test on magnets or on bands as narrow as its electrons' and holes', whose masses depend strongly on the functional, and whose real carriers often hop as small polarons."}}, "run_times": {"this_property": ["r²SCAN single point with band energies, 4 runs (30 atoms, 120 k-points, spin-polarised): from 45 s (bands at 48 k-points) to 2.5 min (bands at 320 k-points) on 16 vCPUs (Intel Xeon), summing to 7.4 min.", "BoltzTraP2, band interpolation and Boltzmann transport (30 atoms, 8 bands, 292 irreducible k-points): 3 s on 4 vCPUs (AMD EPYC).", "Together these used 2.0 vCPU-hours."]}}